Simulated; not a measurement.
{"formula": "Cs2KNiF6", "space_group": "I4/mmm", "property": "lattice thermal conductivity", "of": {"temperature_K": 300}, "method": {"name": "harmonic phonons by finite displacements in r²SCAN+U", "program": "Our DFT code for the forces and phonopy 4.13 for the interpolation, with our own scripts for the force constants and sums", "known_error": "In our tests of r²SCAN, 11 of 136 crystals with a measured structure had an imaginary mode, and in 7 crystals whose lowest mode was at 20i to 73i cm⁻¹, VASP's lay within 9 cm⁻¹ of it."}, "notes": ["Wavevectors q are in the reciprocal axes of the conventional cell.", "The remaining notes are on the crystal's structure and ground state.", "In our tests on five chlorides and bromides, the gap in r²SCAN with a U was up to 1.5 eV too narrow. We have tested no fluoride, whose gap may be several eV too narrow.", "r²SCAN+U can choose the wrong magnetic order, or give one to a crystal that really has none.", "With a U, an order of the d orbitals can distort a crystal far more than it really does."], "caution": "Some of these results are doubtful; see the notes after them.", "values": {"conductivity_W_per_m_K": null}, "structure": {"cell": {"a": 6.368, "c": 8.756}, "sites": [["Cs", "4d", 0, 0.5, 0.25], ["K", "2a", 0, 0, 0], ["Ni", "2b", 0, 0, 0.5], ["F", "4e", 0, 0, 0.2954], ["F", "8h", 0.2854, 0.2854, 0]], "relaxed_in": "r²SCAN+U (U = 2.4 eV on Ni)", "starting_structure": "a calculated one from the Materials Project"}, "ground_state": {"method": "r²SCAN+U", "program": "our DFT code", "energy_above_hull_meV_per_atom": 0, "magnetic_order": "ferromagnetic", "kind_of_order_is_decided_in_this_method": false}, "notes_on_the_results": {"notes": ["No conductivity was calculated, since the Boltzmann equation needs every phonon to be real.", "There are imaginary modes at 1 of the 4 wavevectors that were calculated. The lowest calculated mode is 34i cm⁻¹ at q = (1/2, 0, 1/2). It has 47% of its kinetic energy on F and 45% on Cs, and moves the atoms mostly perpendicular to c. F moves furthest. So the crystal would distort at 0 K, unless zero-point motion prevents it. Heat can make such a structure stable, which harmonic phonons can't show.", "Its d or f orbitals are ordered, and how its modes split depends on which of their states the search found.", "The remaining notes are on the crystal's structure and ground state.", "The crystal's relaxation began in space group Fm-3m with 10 atoms in the primitive cell, and didn't keep that symmetry.", "The magnetic order is undecided, since the lowest states are too close to rank with confidence."]}, "run_times": {"this_property": ["Our DFT code, r²SCAN+U single point (10 atoms, 128 k-points, spin-polarised): 22 s on 4 vCPUs (AMD EPYC).", "Our DFT code, r²SCAN+U single point, 30 runs (spin-polarised): from 22 s (10 atoms, 128 k-points) to 63 s (20 atoms, 64 k-points) on 16 vCPUs, summing to 21 min.", "Our DFT code, PBEsol+U single point, 5 runs (10 atoms, spin-polarised): from 7 s (3×3×3 k-mesh, light settings) to 19 s (6×6×6 k-mesh) on 4 vCPUs (AMD EPYC), summing to 54 s.", "Our DFT code, PBEsol+U search for the lowest filling of the orbitals, 2 runs (10 atoms, 16 k-points, spin-polarised, light settings): 4 to 14 s each on 4 vCPUs (AMD EPYC).", "Our DFT code, PBEsol+U relaxation (10 atoms, 75 k-points, spin-polarised, 6 steps): 16 s on 4 vCPUs (AMD EPYC).", "Our DFT code, PBEsol+U single point with band energies, 3 runs (10 atoms, 6×6×6 k-mesh, spin-polarised): from 15 s (bands at 11 k-points) to 24 s (bands at 60 k-points) on 4 vCPUs (AMD EPYC), summing to 55 s.", "Our DFT code, PBEsol+U DFPT permittivity and Born charges with their ground state (10 atoms, 5×5×5 k-mesh, spin-polarised): 56 s on 16 vCPUs (AMD EPYC).", "phonopy, phonon spectrum and thermal properties from given force constants (10 atoms): 4 s on 4 vCPUs (AMD EPYC).", "phonopy, phonon density of states from given force constants (10 atoms): 3 s on 4 vCPUs (AMD EPYC).", "Together these used 6.0 vCPU-hours."]}}